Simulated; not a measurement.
{"formula": "CsMnF3", "space_group": "P6_3/mmc", "property": "altermagnetism and spin splitting", "method": {"name": "r²SCAN+U (U = 1.7 eV on Mn)", "program": "dft", "known_error": "Its classing of a given order agreed with a second analysis for all 137 antiferromagnets in our tests, and r²SCAN overstated the largest splitting by 40% in the one metal that we set against photoemission (Yang et al., arXiv:2405.12575)."}, "notes": ["The splittings leave out spin–orbit coupling, and are between each band and the same band of the other spin at its k-point. A mean splitting is over a mesh of 251 k-points that is skewed to keep off the planes where symmetry allows no splitting. Bands are paired in order of energy, which understates a splitting where they cross.", "The remaining notes are on the crystal's structure and ground state.", "In our tests on five chlorides and bromides, the gap in r²SCAN with a U was up to 1.5 eV too narrow. We have tested no fluoride, whose gap may be several eV too narrow.", "r²SCAN+U can choose the wrong magnetic order, or give one to a crystal that really has none."], "structure": {"cell": {"a": 6.235, "c": 15.131}, "sites": [["Cs", "2b", 0, 0, 0.25], ["Cs", "4f", "1/3", "2/3", 0.0975], ["Mn", "2a", 0, 0, 0], ["Mn", "4f", "1/3", "2/3", 0.6515], ["F", "6h", 0.5222, 0.0444, 0.25], ["F", "12k", 0.1654, 0.3308, 0.5791]], "relaxed_in": "r²SCAN+U (U = 1.7 eV on Mn)", "starting_structure": "a calculated one from the Materials Project"}, "values": {"is_altermagnet": true, "largest_spin_moment_within_a_sphere_μB": 4.29, "wave_type": "g", "mean_splitting_in_the_top_1_eV_of_filled_states_eV": 0.0, "mean_splitting_in_the_bottom_1_eV_of_empty_states_eV": 0.005, "largest_splitting_in_those_filled_states_eV": 0.002, "is_clearly_below_other_sorts_of_order": true, "best_other_order_less_best_altermagnet_meV_per_magnetic_atom": 1.4}, "measured": ["Measured on CsMnF3 (Pm-3m): ordered moment 4.77 μB (for Mn, 10 K, neutron powder diffraction)."], "ground_state": {"method": "r²SCAN+U", "program": "dft", "energy_above_hull_meV_per_atom": 0, "magnetic_order": "antiferromagnetic"}, "notes_on_the_results": {"notes": ["In the calculated order, spins are opposed in all of the Mn2–Mn2 pairs at 2.98 Å and in all of the Mn1–Mn2 pairs at 4.27 Å. An element's sites are numbered as they come in the structure. The real crystal's pattern can be another.", "It is an altermagnet, of g-wave type. No translation or inversion takes one spin's atoms to the other's, but a sixfold screw rotation does. So the two spins' bands are split, with a sign that changes across four surfaces through Γ. Of the orders that were searched, the best that isn't an altermagnet lies 1.4 meV per Mn higher. An order that alternates from cell to cell is no altermagnet. For each of the 3 distinct ways to double the cell, the one that is most like this order was also run, with no atom moved from this order's own relaxed structure. The lowest of those, which alternates across the (001) planes, lies 3.9 meV per Mn higher. The energy that is given for the best other order counts the lowest of the doubled cells too."]}, "run_times": {"this_property": ["r²SCAN+U single point with band energies (30 atoms, 108 k-points, bands at 125 k-points, spin-polarised): 84 s on 16 vCPUs (AMD EPYC).", "r²SCAN+U single point, 4 runs (spin-polarised): from 17 s (30 atoms, 72 k-points) to 50 s (60 atoms, 36 k-points) on 16 vCPUs (AMD EPYC), summing to 2.3 min.", "Together these used 59 vCPU-minutes."]}}